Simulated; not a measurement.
{"formula": "EuB6", "space_group": "Pm-3m", "property": "the elastic constants, and the bulk, shear and Young's moduli", "method": {"name": "small strains, starting from the crystal as relaxed in LAK", "program": "VASP 6.6.1", "run_in": "LAK", "as_run": ["VASP strained the relaxed crystal, in LAK."], "in_general": "The cell is strained slightly along each independent direction, its atoms are relaxed, and the elastic constants are read from the stresses, in the ground state's own method and magnetic order. The moduli are Hill's means for a dense polycrystal at 0 K. They say how a perfect crystal gives at first, and nothing of when it yields or breaks. Our DFT code, VASP or ABINIT gives the forces and stresses, and our own scripts fit the constants to them. Outside our DFT code they also relax the atoms, and they correct VASP's stress for its cutoff."}, "notes": ["VASP strained the relaxed crystal, in LAK."], "values": {"bulk_modulus_in_GPa": 155, "shear_modulus_in_GPa": 116, "Young's_modulus_in_GPa": 279}, "structure": {"cell": {"a": 4.174}, "sites": [["Eu", "1a", 0, 0, 0], ["B", "6f", 0.2021, 0.5, 0.5]], "relaxed_in": "LAK", "starting_structure": "a measured one from the Crystallography Open Database"}, "notes_on_the_results": {"notes": ["Elastic constants in GPa (atoms relaxed under strains of about 2%): C₁₁ = 449, C₁₂ = 8.2, C₄₄ = 73.2.", "A polycrystal, by Hill's mean: bulk modulus 155 GPa, shear modulus 116 GPa, Young's modulus 279 GPa, Poisson's ratio 0.20."]}, "run_times": {"this_calculation": ["The learned potential PET-OMat, finite-difference Hessian to precondition DFT's relaxation, 3 runs (7 atoms): 11 s each on 4 vCPUs (AMD EPYC), summing to 33 s.", "VASP, LAK relaxation in a fixed cell for the elastic constants, 2 runs (7 atoms, 16×16×16 k-mesh, spin-polarised, 3 steps): 21 to 27 min each on 32 vCPUs.", "VASP, LAK relaxation in a fixed cell for the elastic constants (7 atoms, 16×16×16 k-mesh, spin-polarised, 2 steps): 2.8 min on 16 vCPUs (AMD EPYC).", "Together these used 26 vCPU-hours."]}}